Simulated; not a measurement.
{"material": "amorphous HfTiO₄ on GaN", "family": "amorphous insulators on GaN and silicon carbide", "design": {"channel": "GaN", "host": "Ti", "guest": "Hf", "share": 0.5, "nitrogen": 0}, "what": "one cell of amorphous HfTiO₄", "formula": "Hf17Ti17O68", "method": "Quenched from the melt with the learned potential PET-MAD, which also gave the vibrations, and relaxed with its cell in r²SCAN (our DFT code). The gap with vibrations is from one snapshot, so its difference from the gap at rest is noisy. A gap is at Γ. It passes over one filled level for every 20 anions, and up to as many empty ones that are spread over fewer than ten atoms. The optical permittivity is from r²SCAN in VASP.", "check_against_measurements": {"summary": "Barriers for holes were compared with 18 photoemission values from three groups, mostly of simple oxides on GaN. A change of insulator within one group's values was 0.63 eV off, against 1.03 eV for predicting no change, but among the metal oxides alone it was hardly better than predicting no change. Barriers for electrons failed the same check (1.6 eV off, no better than no change), and oxynitrides, the interface's own dipole and the other properties are unchecked.", "properties": {"barrier for holes": {"bar": "missed, with an error in a change of 0.63 eV, where 0.5 was allowed and predicting no change gives 1.03", "least_change_taken_as_resolved": "0.65 eV"}}, "failed": {"barrier for electrons": "an error in a change of 1.63 eV, against a bar of 0.50 and 1.60 for predicting no change"}}, "known_limit": "Against 12 measured cases on GaN and SiC, ten of this method's conduction edges were within about 0.8 eV, as often high as low. MgO's was about 3 eV too low, and that of an oxide of Al and Ti 1.5 eV too high. So a change in the barrier for electrons between insulators was no better than predicting none.", "caveats": ["By our own rule, a cell is partly crystallised if its cations' strongest Bragg peak is over half a perfect crystal's. Glassy ones have 0.15 to 0.4 of it, and some lie between.", "The hybrid's gaps of these glasses can miss those of real films by about 2 eV either way. Silica's is 9.9 eV against a measured 8.9 (Afanas'ev and Stesmans, 2000), and MgO's barriers on GaN are 2.3 eV for holes and 0.1 for electrons, against a measured 1.2 and 2.8 (Supardan and colleagues, 2019)."], "quench_ps": 13.8, "partly_crystallised": false, "density_g_cm3": 6.191, "optical_permittivity_zz": 4.449, "gap_ev": {"r2scan": 3.359, "hse06": 4.58, "dielectric_dependent_pbe0": 5.103, "dielectric_dependent_pbe0_with_vibrations": 5.148}, "cations": {"Hf": {"anions_around": 6.176, "median_bond_angstrom": 2.107}, "Ti": {"anions_around": 5.412, "median_bond_angstrom": 1.926}}, "largest_force_left_ev_angstrom": 0.03, "structure_from_learned_potential": {"lattice_angstrom": [[11.009, 0.0, 0.0], [0.0, 11.009, 0.0], [0.0, 0.0, 11.009]], "sites_fractional": [["Hf", 0.5815, 0.2883, 0.0076], ["O", 0.2344, 0.3709, 0.4934], ["Ti", 0.8413, 0.3902, 0.5149], ["O", 0.7263, 0.3976, 0.7716], ["Ti", 0.5938, 0.0784, 0.7677], ["O", 0.6673, 0.4134, 0.5232], ["O", 0.5887, 0.539, 0.2535], ["Ti", 0.9757, 0.1788, 0.3929], ["O", 0.9929, 0.793, 0.4991], ["O", 0.6631, 0.7379, 0.5553], ["O", 0.0051, 0.3404, 0.4452], ["Hf", 0.5829, 0.3363, 0.6754], ["O", 0.2599, 0.381, 0.257], ["O", 0.4188, 0.3954, 0.7012], ["O", 0.7873, 0.7911, 0.3686], ["Ti", 0.6284, 0.8507, 0.4365], ["Ti", 0.8457, 0.0801, 0.9003], ["Ti", 0.9522, 0.5156, 0.304], ["Hf", 0.9364, 0.7847, 0.8439], ["Hf", 0.4654, 0.6252, 0.9031], ["O", 0.0852, 0.7345, 0.7608], ["O", 0.1541, 0.8029, 0.3022], ["O", 0.2233, 0.9245, 0.4811], ["O", 0.6106, 0.1665, 0.6171], ["O", 0.8137, 0.2238, 0.4816], ["O", 0.6201, 0.617, 0.7921], ["O", 0.1513, 0.5146, 0.6734], ["O", 0.8864, 0.5996, 0.8739], ["O", 0.9991, 0.7541, 0.0282], ["Hf", 0.8683, 0.828, 0.1818], ["O", 0.1004, 0.5553, 0.3628], ["Ti", 0.1486, 0.1977, 0.8858], ["Ti", 0.6731, 0.7792, 0.7371], ["Hf", 0.1907, 0.7675, 0.1092], ["O", 0.0942, 0.4306, 0.9421], ["O", 0.129, 0.1407, 0.3579], ["O", 0.9235, 0.1794, 0.2311], ["Hf", 0.2226, 0.4015, 0.072], ["Hf", 0.8308, 0.3146, 0.1424], ["O", 0.9792, 0.9459, 0.2688], ["Hf", 0.6144, 0.3897, 0.3403], ["O", 0.3486, 0.7676, 0.1936], ["O", 0.9294, 0.9625, 0.8191], ["Hf", 0.9829, 0.5537, 0.0289], ["O", 0.2164, 0.0543, 0.8673], ["O", 0.8367, 0.7483, 0.6855], ["O", 0.9918, 0.1644, 0.9589], ["O", 0.1846, 0.9597, 0.0966], ["Ti", 0.7351, 0.5133, 0.8788], ["Ti", 0.8438, 0.7173, 0.5118], ["O", 0.3382, 0.6156, 0.7649], ["O", 0.9077, 0.639, 0.2042], ["O", 0.8109, 0.4039, 0.3168], ["O", 0.2839, 0.8549, 0.6989], ["O", 0.6735, 0.9427, 0.6829], ["Ti", 0.249, 0.496, 0.3798], ["O", 0.3505, 0.086, 0.2646], ["O", 0.4651, 0.3103, 0.3891], ["O", 0.4386, 0.0221, 0.742], ["Ti", 0.0917, 0.3783, 0.605], ["Hf", 0.3372, 0.9127, 0.8683], ["O", 0.3353, 0.1317, 0.5389], ["O", 0.5077, 0.8116, 0.8434], ["O", 0.5806, 0.4658, 0.9606], ["O", 0.5289, 0.7866, 0.3176], ["O", 0.6999, 0.8618, 0.1493], ["O", 0.454, 0.8882, 0.4983], ["O", 0.3738, 0.5993, 0.3346], ["Ti", 0.3319, 0.0937, 0.1075], ["O", 0.9969, 0.4156, 0.1706], ["Hf", 0.3234, 0.7865, 0.3839], ["Hf", 0.3077, 0.2211, 0.3869], ["O", 0.1587, 0.5838, 0.1089], ["Hf", 0.6024, 0.8775, 0.0023], ["O", 0.7419, 0.8008, 0.893], ["Hf", 0.0371, 0.0674, 0.1247], ["O", 0.6876, 0.9989, 0.4421], ["O", 0.2574, 0.6739, 0.5138], ["O", 0.2921, 0.7612, 0.9554], ["Ti", 0.0686, 0.9084, 0.4148], ["O", 0.8144, 0.4609, 0.031], ["O", 0.6662, 0.0269, 0.9171], ["Ti", 0.4923, 0.6653, 0.2172], ["O", 0.6505, 0.2977, 0.1871], ["O", 0.7579, 0.2206, 0.0024], ["O", 0.2814, 0.2939, 0.9142], ["O", 0.4359, 0.9775, 0.0191], ["O", 0.1807, 0.1978, 0.0852], ["O", 0.4306, 0.2254, 0.0805], ["O", 0.9286, 0.3949, 0.6488], ["Hf", 0.7836, 0.0726, 0.578], ["O", 0.5546, 0.2312, 0.8349], ["O", 0.3434, 0.499, 0.9692], ["Hf", 0.2742, 0.4349, 0.7949], ["O", 0.5342, 0.7012, 0.0553], ["O", 0.8761, 0.5615, 0.4677], ["O", 0.9551, 0.0399, 0.4973], ["Ti", 0.3529, 0.9792, 0.59], ["O", 0.1472, 0.2812, 0.7275], ["O", 0.8955, 0.9745, 0.0567], ["Ti", 0.2191, 0.6937, 0.6754], ["O", 0.7936, 0.14, 0.7538]]}, "structure_after_r2scan": {"lattice_angstrom": [[10.885, 0.058, 0.426], [0.058, 11.146, -0.044], [0.426, -0.044, 10.929]], "sites_fractional": [["Hf", 0.5874, 0.288, 0.0145], ["O", 0.2399, 0.3882, 0.4802], ["Ti", 0.841, 0.4025, 0.5177], ["O", 0.7317, 0.3887, 0.7745], ["Ti", 0.5896, 0.0718, 0.7735], ["O", 0.6639, 0.4118, 0.527], ["O", 0.6099, 0.5637, 0.2672], ["Ti", 0.982, 0.1935, 0.3885], ["O", 0.9895, 0.7898, 0.497], ["O", 0.6523, 0.7289, 0.5658], ["O", 0.0054, 0.3637, 0.4333], ["Hf", 0.584, 0.3306, 0.6857], ["O", 0.2646, 0.3903, 0.2391], ["O", 0.4134, 0.3753, 0.7074], ["O", 0.7854, 0.8027, 0.3765], ["Ti", 0.6107, 0.8744, 0.4784], ["Ti", 0.8346, 0.0688, 0.9035], ["Ti", 0.9655, 0.5125, 0.3017], ["Hf", 0.9266, 0.7778, 0.8354], ["Hf", 0.4539, 0.6045, 0.9145], ["O", 0.0929, 0.7334, 0.7667], ["O", 0.1768, 0.8148, 0.3133], ["O", 0.2072, 0.934, 0.5049], ["O", 0.6107, 0.1653, 0.6216], ["O", 0.8323, 0.2329, 0.5014], ["O", 0.6196, 0.6061, 0.798], ["O", 0.1588, 0.5181, 0.6722], ["O", 0.8878, 0.5922, 0.8668], ["O", 0.9508, 0.7538, 0.023], ["Hf", 0.8531, 0.8202, 0.1842], ["O", 0.1073, 0.5659, 0.3598], ["Ti", 0.1337, 0.1738, 0.8297], ["Ti", 0.6574, 0.7666, 0.7382], ["Hf", 0.2209, 0.7731, 0.1294], ["O", 0.105, 0.4461, 0.9357], ["O", 0.1401, 0.1704, 0.3845], ["O", 0.9415, 0.1762, 0.2257], ["Hf", 0.2059, 0.3642, 0.0707], ["Hf", 0.841, 0.3113, 0.138], ["O", 0.9945, 0.9243, 0.2494], ["Hf", 0.6227, 0.4091, 0.3416], ["O", 0.3853, 0.8141, 0.2014], ["O", 0.9363, 0.9543, 0.8321], ["Hf", 0.9843, 0.5652, 0.0271], ["O", 0.2061, 0.0333, 0.7843], ["O", 0.8316, 0.7474, 0.6813], ["O", 0.0034, 0.1497, 0.9483], ["O", 0.1835, 0.9365, 0.0437], ["Ti", 0.7407, 0.5066, 0.88], ["Ti", 0.8317, 0.7185, 0.5074], ["O", 0.3398, 0.5987, 0.7729], ["O", 0.9039, 0.6318, 0.2116], ["O", 0.8186, 0.3949, 0.3126], ["O", 0.3078, 0.8335, 0.7101], ["O", 0.6619, 0.9363, 0.6592], ["Ti", 0.2615, 0.5069, 0.3565], ["O", 0.3635, 0.0915, 0.276], ["O", 0.465, 0.3343, 0.3806], ["O", 0.4348, 0.022, 0.7578], ["Ti", 0.0921, 0.3986, 0.5902], ["Hf", 0.3264, 0.9059, 0.8784], ["O", 0.3323, 0.1448, 0.5558], ["O", 0.509, 0.8116, 0.8434], ["O", 0.5829, 0.4582, 0.9711], ["O", 0.531, 0.7845, 0.3652], ["O", 0.6729, 0.8224, 0.1571], ["O", 0.4417, 0.9194, 0.5188], ["O", 0.3727, 0.6188, 0.296], ["Ti", 0.3407, 0.1004, 0.1186], ["O", 0.016, 0.4109, 0.1583], ["Hf", 0.3378, 0.808, 0.3992], ["Hf", 0.3194, 0.2288, 0.4004], ["O", 0.1436, 0.6178, 0.1066], ["Hf", 0.5911, 0.8655, 0.0034], ["O", 0.7322, 0.7981, 0.8899], ["Hf", 0.0315, 0.0458, 0.1089], ["O", 0.6847, 0.0098, 0.431], ["O", 0.2797, 0.6787, 0.5134], ["O", 0.3188, 0.745, 0.9659], ["Ti", 0.0638, 0.9061, 0.4183], ["O", 0.823, 0.4556, 0.0321], ["O", 0.6603, 0.0193, 0.9209], ["Ti", 0.5248, 0.6936, 0.2221], ["O", 0.6541, 0.3079, 0.1874], ["O", 0.7669, 0.2153, 0.0019], ["O", 0.2457, 0.2605, 0.9009], ["O", 0.4296, 0.9833, 0.0145], ["O", 0.1825, 0.173, 0.1151], ["O", 0.4204, 0.2372, 0.0796], ["O", 0.9292, 0.4322, 0.6426], ["Hf", 0.7788, 0.0732, 0.567], ["O", 0.559, 0.2254, 0.8444], ["O", 0.3382, 0.4654, 0.9686], ["Hf", 0.2587, 0.4288, 0.7989], ["O", 0.5352, 0.6866, 0.0499], ["O", 0.8644, 0.5655, 0.4535], ["O", 0.9513, 0.0402, 0.4732], ["Ti", 0.3185, 0.9976, 0.6184], ["O", 0.1289, 0.2846, 0.7027], ["O", 0.8665, 0.9797, 0.0704], ["Ti", 0.2344, 0.6877, 0.6803], ["O", 0.7938, 0.1157, 0.7499]]}, "run_times": ["r²SCAN and HSE06 on the channel's crystal in our DFT code (4 atoms): 11 s on 16 vCPUs (Intel Xeon).", "melt, quench and vibrations of the glass with PET-MAD, 6 runs (102 atoms): 2,140 to 2,190 s each on 4 vCPUs (AMD EPYC).", "r²SCAN relaxation of the glass in our DFT code, 6 runs (102 atoms): 198 to 529 s each on 16 vCPUs (AMD EPYC, Intel Xeon).", "levels of the glass in our DFT code, once with HSE06 and twice with dielectric-dependent PBE0, 6 runs (102 atoms): 435 to 1,007 s each on 16 vCPUs (AMD EPYC, Intel Xeon).", "melt and quench of the insulator on the channel with PET-MAD, 10 runs (285 atoms): 723 to 2,767 s each on 16 vCPUs (AMD EPYC, Intel Xeon).", "r²SCAN relaxation of the stack in our DFT code, 10 runs (375 atoms): 566 to 1,362 s each on 16 vCPUs (AMD EPYC, Intel Xeon)."]}